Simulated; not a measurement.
{"formula": "InAsS3", "space_group": "Pnma", "property": "point defect", "of": {"defect": "Se on As's site"}, "method": {"name": "HSE06 supercell at one k-point, with the atoms held where r²SCAN+rVV10 left them after a search in PBEsol, and corrected for its size", "program": "VASP 6.6.1, with our DFT code for the band gap and the permittivities, and pydefect 0.10.1 for the correction"}, "notes": ["Charges from +1 to −1 were calculated, in a supercell of 60 atoms whose images lie 9.5 Å apart. There, at one mean-value k-point, away from Γ, VASP relaxed twelve defect structures with PBEsol, and then, with r²SCAN+rVV10, the best at each charge that the defect held. A relaxation stops, often at its first step in the second functional, once it is predicted to gain under 4 meV more in the first or 8 meV in the second, and that gain is counted. One that runs out of steps may have up to 50 meV left. The size correction (after Kumagai and Oba) uses a static permittivity of 12 to 30 by axis.", "Only the nearest neighbours are listed, so longer bonds may be left out.", "The remaining notes are on the crystal's structure and ground state.", "The gap in r²SCAN+rVV10 is typically 20 to 30% too narrow, by our tests."], "caution": "Some of these results are doubtful; see the notes after them.", "values": {"host_band_gap_eV": 1.66, "stable_charges": [1, 0, -1], "transition_levels": [{"charges": "+1/0", "above_valence_band_eV": 0.8, "below_conduction_band_eV": 0.86}, {"charges": "0/-1", "above_valence_band_eV": 0.92, "below_conduction_band_eV": 0.74}]}, "structure": {"cell": {"a": 9.501, "b": 3.68, "c": 13.216}, "sites": [["In", "4c", 0.1467, 0.25, 0.0414], ["As", "4c", 0.0479, 0.25, 0.634], ["S", "4c", 0.0011, 0.25, 0.8794], ["S", "4c", 0.1583, 0.25, 0.4807], ["S", "4c", 0.3162, 0.25, 0.2001]], "relaxed_in": "r²SCAN+rVV10", "starting_structure": "a guess, made by putting other elements into another crystal's structure, and relaxing or resizing it with learned potentials"}, "ground_state": {"method": "r²SCAN+rVV10", "program": "our DFT code", "energy_above_hull_meV_per_atom": 43, "magnetic_order": "none"}, "notes_on_the_results": {"notes": ["VASP then ran HSE06 on three of the defect's structures and on the perfect cell, with the atoms held. Those are the states that were stable in r²SCAN or might become so, and the hybrid hasn't tested any other charge. The valence-band top is the perfect cell's highest level, moved by r²SCAN's step from its k-point to the true top, and the gap of 1.7 eV is HSE06's by our DFT code.", "As the Fermi level rises through the gap, the defect's charge goes from +1 to 0, then −1. (+1/0) lies 0.80 eV above the valence-band top and 0.86 eV below the conduction-band bottom. (0/−1) lies 0.92 eV above the valence-band top and 0.74 eV below the conduction-band bottom.", "Counting from the valence-band top, the study from r²SCAN+rVV10's energies, in the same gap, has (+1/0) at 0.74 eV; (0/−1) at 1.00 eV.", "At a charge of +1, it has 3 S at 2.23 to 2.30 Å, where As had 3 S at 2.28 to 2.41 Å. At a charge of 0, with one unpaired electron and 74% of the atoms' spin on one Se and one S, it has 2 S at 2.23 Å, where As had 3 S at 2.28 to 2.41 Å (of which 1 S is now 2.88 Å away), and lies 0.4 Å off the site. At a charge of −1, it has 3 S at 2.30 to 2.46 Å, where As had 3 S at 2.28 to 2.41 Å, and lies 0.9 Å off the site.", "The charge 0 is stable by only 0.06 eV, which is within this method's error, so it may not be stable at all.", "The remaining notes are on the crystal's structure and ground state.", "An estimate puts this formula's other structure higher. It rests on a stored DFT result in our DFT code's r²SCAN, shifted by a fit to the scale of our DFT code's r²SCAN+rVV10. Only the shift depends on a structure that a learned potential relaxed."], "on_the_method": {"known_error": "Twenty donors' levels were 0.13 eV from measured ones on average, but the eight deeper than 0.1 eV were 0.3 off and the worst 1.2."}}, "run_times": {"this_property": ["Our DFT code, r²SCAN single point, 2 runs (20 atoms): 17 s (20 k-points) and 25 s (84 k-points) on 4 vCPUs (AMD EPYC).", "Our DFT code, r²SCAN single point with band energies (20 atoms, 20 k-points, bands at 68 k-points): 10 s on 16 vCPUs (AMD EPYC).", "Our DFT code, r²SCAN single point with band energies, 3 runs (20 atoms, 20 k-points): from 14 s (bands at 7 k-points) to 28 s (bands at 18 k-points) on 4 vCPUs (AMD EPYC), summing to 58 s.", "Our DFT code, HSE06 single point with band energies (20 atoms, 32 k-points, bands at 3 k-points): 3.2 min on 32 vCPUs (Intel Xeon).", "Our DFT code, r²SCAN single point with band energies (20 atoms, 48 k-points, bands at 4 k-points): 23 s on 4 vCPUs (Intel Xeon).", "Our DFT code, r²SCAN DFPT Γ-point phonons, permittivity and Born charges with their ground state (20 atoms, 60 k-points, further k-points of its own for the field's response): 4.6 min on 16 vCPUs (Intel Xeon).", "pydefect, finite-size charge corrections, 13 runs: 2 s each on 4 vCPUs, summing to 26 s.", "Its runs, timed or not, include those on the perfect crystal, and the semilocal search for the defect's structures."]}}